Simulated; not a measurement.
{"formula": "K2IrBr4F2", "space_group": "C2/m", "property": "band gap", "method": {"name": "HSE06, without phonons or spin–orbit coupling", "program": "The DFT code (and the DFT code for the ground state's spin–orbit coupling)", "known_error": "In our one test on a magnet of a 4d or 5d metal HSE06's gap was about 2 eV wider than the measured one, and in 44 magnetic insulators of 3d metals it missed by 0.7 eV on average."}, "notes": ["Whether the gap is direct is judged in the zone of the magnetic cell, which is twice as large as the crystal's primitive cell and folds its bands.", "HSE06 with spin–orbit coupling isn't set up here for magnets.", "Spin–orbit coupling, which is left out, may change this gap.", "An atomic sphere holds only a third to three quarters of a 4d or 5d ion's spin.", "The remaining notes are on the crystal's structure and ground state.", "The magnetic orders were compared without spin–orbit coupling, which is strong on Ir, and can change which is lowest.", "r²SCAN+rVV10 can choose the wrong magnetic order, or give one to a crystal that really has none."], "caution": "The crystal's structure or ground state is in some doubt; see the notes after the results.", "values": {"band_gap_eV": 1.49, "gap_type": "direct", "least_direct_gap_eV": 1.49, "band_gap_with_spin_orbit_eV": null, "sizes_of_the_largest_moments_within_atomic_spheres_μB": {"Ir": 0.49}}, "structure": {"cell": {"a": 9.204, "b": 10.679, "c": 6.518, "beta": 134.24}, "sites": [["K", "4h", 0, 0.1919, 0.5], ["Ir", "2a", 0, 0, 0], ["Br", "4g", 0, 0.2335, 0], ["Br", "4i", 0.3165, 0, 0.507], ["F", "4i", 0.1461, 0, 0.8818]], "relaxed_in": "r²SCAN+rVV10", "starting_structure": "a calculated one from the Alexandria database"}, "ground_state": {"method": "r²SCAN+rVV10", "program": "The DFT code, and the DFT code for spin–orbit coupling, in r²SCAN's locally collinear form", "energy_above_hull_meV_per_atom": 26, "band_gap_eV": 0.36, "band_gap_with_spin_orbit_eV": 0.47, "magnetic_order": "antiferromagnetic", "kind_of_order_is_decided_in_this_method": false}, "notes_on_the_results": {"notes": ["The remaining notes are on the crystal's structure and ground state.", "The magnetic order is undecided, since the orders that were compared may have ended in different structures or states.", "The pattern of the opposed spins is in doubt, since the order that was lowest in rougher runs seems to lack a change of structure by which the ground state gained.", "Against the structure on which the magnetic orders were first compared, the lowest one's relaxation strains the crystal by up to 8.0% and shifts atoms by up to 0.43 Å.", "Spin–orbit coupling takes the ground state's largest spin moment from 0.45 to 0.15 μB.", "The two runs' gaps are 0.49 eV with the coupling and 0.39 eV without it, and the gap that is given adds that change to the ground state's own. With the coupling, single spins ended up to 89° from their starting order and axis, so its changes include that.", "With spin–orbit coupling, Ir's spin density can point many ways within each atom, and r²SCAN has no unique form for that. The run with it takes the locally collinear form, which follows the spin's direction at each point. The gap and Ir's spin can depend strongly on that choice, and on the code. The projected form, which is the DFT code's default and takes only the spin along one axis, tends to give narrower gaps, and the multicollinear form wider ones. None is known to be the most accurate."]}, "run_times": {"this_property": ["HSE06 single point with band energies (18 atoms, 18 k-points, bands at 6 k-points, spin-polarised): 81 s on 16 vCPUs (Intel Xeon)."]}}